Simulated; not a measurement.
{"subject": "Segregation of Cu in place of Al to the Σ3 (112)[1-10] symmetric tilt boundary of NiAl (CsCl type)", "series": ["Guests in place of Al at the Σ3 (112)[1-10] symmetric tilt boundary of NiAl (CsCl type), in which the guest changes", "Cu in place of Al at the grain boundaries of NiAl (CsCl type), in which the boundary changes"], "method": "Plane-wave PAW r²SCAN, at a cutoff of 480 eV, with no spin–orbit coupling, zero-point energy or entropy. The periodic cell has 176 sites and one guest for every 0.80 nm² of the boundary, 9.5 Å from its images. Its size is fixed, and its second boundary, whose atoms are held, is 13.0 Å away. The learned potential PET-MAD proposed forms at the boundary from 33 starts. r²SCAN relaxed 4 of those forms, mostly the likeliest to be lowest. The perfect crystal, in a cell of 128 sites, was searched likewise. Throughout, the perfect crystal included, the guest replaces one Al atom. It may prefer another sort of site, which isn't compared here. A guest beside a vacancy wasn't tried, and a large one may lie lower there. Relaxations ran to 0.015 eV/Å, looser than the program's default, on 5 k-points with a Gaussian smearing of 0.25 eV. Each energy is a single point on 29 k-points, at a smearing of 0.15 eV, with a search for lower electronic states, extrapolated to no smearing. In those the program solves a few k-points and interpolates to the rest, which isn't its default, and the search's trials take a coarser mesh. The other cells' meshes are about as dense. The other methods are such single points on r²SCAN's lowest structures, scaled to their own volume of NiAl: PBEsol (360 eV, lengths × 0.9993) and RPBE (360 eV, lengths × 1.0186). Neighbours are an element's atoms up to 1.25 times as far as its nearest. A Bader charge is left out where the program warned that the basins are ill-defined. A segregation energy is a form's energy less that of the guest's lowest form in the perfect crystal, so a negative one means that the boundary binds it. Whether the guest would dissolve or precipitate isn't tested.", "known_errors": "In our tests on 6 cases in conducting compounds, twice the area moved the lowest segregation energy by 0.03 eV on average (3% of the mean size, and at most 0.05 eV), and the change in the work of separation by 0.02 eV on average (2% of the mean size, and at most 0.03 eV). Harder searches on other potentials found a form over 0.05 eV lower, in the bulk or at the boundary, in 1 of 20 random cases, and on the faces in 1 of 20. The wider cells were of NiAl, RuAl and TiN, the searches were in those, ZrN and TaN, and neither had a silicide or an antisite.", "lab_check": "Too few measurements could be compared to pass or fail our segregation energies in conducting compounds. Against the only one, a loosely measured free energy in NiAl, r²SCAN bound the guest too strongly, by 438% of the measured size.", "clean_boundary": {"method": "r²SCAN", "crystal": "CsCl type", "sigma": 3, "disorientation_deg": 60.0, "energy_J_m2": 0.427, "excess_volume_A": 0.12, "work_of_separation_J_m2": 3.9, "roomiest_hole_radius_A": 1.81, "roomiest_hole_radius_in_the_bulk_A": 1.6, "repeat_in_coincidence_cells": 1, "found_by": "A search of 1,011 trials on interatomic potentials, ranked by the learned PET-MAD, varied the grains' slide, the boundary's number of atoms and its repeat, at the crystal's composition. r²SCAN relaxed the lowest candidates, and this is the lowest of those that ended soundly, or the simplest that ties with it."}, "in_the_perfect_crystal": [{"form": "in place of Al", "r²SCAN": {"site_without_the_guest": {"neighbours": "8 Ni at a mean 2.48 Å and 6 Al at a mean 2.86 Å", "Voronoi_volume_A3": 11.7}, "guest_to_neighbours_A": {"Ni": [2.5, 2.5, 2.51, 2.51, 2.51, 2.51, 2.51, 2.51], "Al": [2.82, 2.82, 2.82, 2.82, 2.82, 2.82]}, "guest_Voronoi_volume_A3": 11.9, "largest_move_of_the_host_A": 0.04, "guest_Bader_charge_e": -0.11}}], "at_the_boundary": [{"form": "in place of Al, 1.3 Å from the plane", "such_places_per_nm2": 9.96, "r²SCAN": {"site_without_the_guest": {"neighbours": "7 Ni at a mean 2.48 Å and 6 Al at a mean 2.82 Å", "Voronoi_volume_A3": 12.1}, "guest_to_neighbours_A": {"Al": [2.44, 2.75, 2.82, 2.82, 2.83, 2.83], "Ni": [2.47, 2.47, 2.48, 2.5, 2.55, 2.61, 2.61]}, "guest_Voronoi_volume_A3": 12.1, "largest_move_of_the_host_A": 0.13, "guest_Bader_charge_e": -0.33, "segregation_energy_eV": -0.35}}, {"form": "in place of Al, 3.6 Å from the plane", "such_places_per_nm2": 9.96, "r²SCAN": {"site_without_the_guest": {"neighbours": "8 Ni at a mean 2.48 Å and 6 Al at a mean 2.86 Å", "Voronoi_volume_A3": 11.7}, "guest_to_neighbours_A": {"Ni": [2.5, 2.5, 2.51, 2.51, 2.51, 2.52, 2.52, 2.53], "Al": [2.7, 2.82, 2.83, 2.83, 2.83, 2.84]}, "guest_Voronoi_volume_A3": 11.9, "largest_move_of_the_host_A": 0.09, "guest_Bader_charge_e": -0.12, "segregation_energy_eV": -0.01}}, {"form": "in place of Al, 2.4 Å from the plane (the tightest site)", "such_places_per_nm2": 9.96, "r²SCAN": {"site_without_the_guest": {"neighbours": "8 Ni at a mean 2.48 Å and 6 Al at a mean 2.86 Å", "Voronoi_volume_A3": 11.7}, "guest_to_neighbours_A": {"Ni": [2.48, 2.48, 2.51, 2.51, 2.52, 2.53, 2.53, 2.55], "Al": [2.75, 2.75, 2.81, 2.85, 2.85, 2.87]}, "guest_Voronoi_volume_A3": 11.9, "largest_move_of_the_host_A": 0.07, "guest_Bader_charge_e": -0.12, "segregation_energy_eV": 0.01}}, {"form": "in place of Al, on the plane (the roomiest site)", "such_places_per_nm2": 4.98, "r²SCAN": {"site_without_the_guest": {"neighbours": "8 Ni at a mean 2.51 Å and 6 Al at a mean 2.91 Å", "Voronoi_volume_A3": 12.3}, "guest_to_neighbours_A": {"Ni": [2.48, 2.54, 2.54, 2.54, 2.58, 2.58, 2.58, 2.59], "Al": [2.83, 2.83, 2.83, 2.83, 2.89, 2.89]}, "guest_Voronoi_volume_A3": 12.6, "largest_move_of_the_host_A": 0.08, "segregation_energy_eV": 0.1}}], "lowest_form": {"segregation_energy_eV": {"r²SCAN": -0.35, "PBEsol": -0.33, "RPBE": -0.31}, "agreement": "The methods agree on the sign. In r²SCAN, PBEsol and RPBE the boundary binds the guest. They span 0.04 eV, or 11% of the largest."}, "cohesion": {"method": "The cell is parted at a weak cut, though not the weakest, by 13 Å of vacuum, with a dipole correction, and relaxed. The change in the work of separation is the guest's energy on the faces less that in its lowest form at the boundary (Rice and Wang's measure), so a positive one strengthens it and a negative one embrittles it. This is ideal brittle parting, with no plasticity, and it matters only as far as the guest gathers there. r²SCAN relaxed 3 of the potential's forms on the faces.", "lab_check": "Too few measurements could be compared to pass or fail our changes to cohesion in conducting compounds. r²SCAN had the right sign for 0 of 2 guests that mechanical tests find to strengthen NiAl's boundaries, or for 2 of 2 with the guest left where the cut finds it. No other compound was checked.", "with_the_guest_in_its_lowest_form_on_or_just_under_either_face": {"form": "in place of Al, in the outermost plane of a face that ends in Al and Ni", "r²SCAN": {"site_without_the_guest": {"neighbours": "5 Ni at a mean 2.47 Å and 3 Al at a mean 2.81 Å"}, "guest_to_neighbours_A": {"Ni": [2.37, 2.47, 2.47, 2.48, 2.57], "Al": [2.67, 2.67, 2.76]}, "largest_move_of_the_host_A": 0.08, "guest_Bader_charge_e": -0.18, "change_in_work_function_eV": -0.01, "segregation_energy_eV": -0.14}, "change_in_work_of_separation_eV_per_guest": {"r²SCAN": 0.2, "PBEsol": 0.25, "RPBE": 0.07}, "at_this_coverage": {"r²SCAN": {"J_m2": 0.04, "percent_of_the_clean_work": 1.0}}, "agreement": "The methods agree on the sign. In r²SCAN, PBEsol and RPBE it raises the work of this parting, which may not be the easiest. They span 0.18 eV, or 72% of the largest."}, "with_the_guest_left_where_that_cut_finds_it": "the same form"}, "structure": {"about": "The lowest form at the boundary, relaxed in r²SCAN, in Å, from the guest outwards. The boundary is normal to z.", "cell": [[8.1, 4.96, 0.0], [-8.1, 4.96, 0.0], [0.0, 0.0, 25.951]], "atoms": "Cu 0.00 0.00 0.00; Al 0.00 -0.10 2.44; Ni -2.05 0.81 -1.12; Ni 2.05 0.81 -1.12; Ni 0.00 -2.48 0.01; Ni 0.00 -0.88 -2.34; Ni 0.00 2.55 0.02; Ni 2.08 -0.91 1.27; Ni -2.09 -0.91 1.27; Al 0.00 1.59 -2.25; Al -2.00 -1.66 -1.10; Al 2.00 -1.66 -1.10; Al 2.01 1.57 1.23; Al -2.01 1.57 1.23; Ni 0.00 2.42 2.51; Ni 0.00 -2.54 2.52; Al -2.03 3.27 -1.13; Al 2.03 3.27 -1.13; Al -2.03 -0.05 -3.47; Al 2.03 -0.05 -3.47; Al 0.00 -3.34 -2.30; Al -4.06 -0.03 -0.05; Al 4.06 -0.03 -0.05; Al -2.03 -3.37 1.26; Al 2.03 -3.37 1.26; Ni -2.01 0.75 3.59; Ni 2.01 0.75 3.59; Al 2.03 -1.73 3.63; Al -2.03 -1.73 3.63; Ni 0.00 0.77 -4.61; Ni -2.02 2.42 -3.46; Ni 2.02 2.42 -3.46; Ni 0.00 4.07 -2.32; Ni -2.02 -2.53 -3.46; Ni 2.03 -2.53 -3.46; Ni -4.04 -0.88 -2.32; Ni -4.05 -2.48 0.00; Ni 4.04 -0.88 -2.32; Ni 4.05 -2.48 0.00; Al 4.05 -0.08 2.56; Al -4.06 -0.08 2.56; Ni 0.00 -0.91 4.80; Al -4.05 1.62 -2.30; Al 4.05 1.62 -2.30; Al 0.00 -1.70 -4.65; Al 0.00 4.96 -0.05; Al 0.00 1.57 4.80; Al -2.02 3.22 3.63; Al 2.02 3.22 3.63; Ni 4.04 2.43 2.51; Ni -4.04 2.43 2.51; Al 0.00 4.87 2.56; Al 0.00 3.25 -4.64; Al 0.00 -3.38 4.82; Ni -4.05 0.76 -4.62; Ni 4.05 0.76 -4.62; Ni -6.07 0.81 -1.10; Ni 6.07 0.81 -1.10; Ni -2.02 -0.86 -5.83; Ni 2.03 -0.86 -5.83; Ni 0.00 -4.19 -4.62; Ni 6.08 -0.90 1.26; Ni -6.08 -0.90 1.26; Ni 0.00 4.04 4.84; Al -2.02 -0.08 5.97; Al 2.02 -0.08 5.97; Al -2.02 1.61 -5.80; Al 2.03 1.61 -5.80; Ni 4.05 -0.92 4.84; Ni -4.06 -0.92 4.84; Al -4.05 -1.71 -4.65; Al 4.05 -1.71 -4.65; Al 4.04 1.57 4.81; Al -4.04 1.57 4.81; Ni -2.02 2.39 5.98; Ni 2.02 2.39 5.98; Ni 2.03 -2.57 5.98; Ni -2.03 -2.57 5.98; Al 0.00 -0.04 -6.98; Al -6.07 -0.05 -3.46; Al 6.08 -0.05 -3.46; Al -2.02 -3.35 -5.80; Al 2.02 -3.35 -5.80; Ni 6.08 0.76 3.61; Ni -6.08 0.76 3.61; Ni 0.00 0.74 7.13; Al 0.00 -1.73 7.15; Ni 0.00 2.44 -6.97; Ni 0.00 -2.52 -6.98; Al 0.00 3.23 7.17; Al -4.05 -0.05 -6.99; Al 4.05 -0.05 -6.99; Ni -4.05 0.73 7.13; Ni 4.05 0.73 7.13; Ni 0.00 -4.22 7.14; Al -4.05 -1.74 7.16; Al 4.05 -1.74 7.16; Ni -2.02 0.79 -8.13; Ni 2.03 0.79 -8.13; Ni -4.05 2.44 -6.98; Ni 4.05 2.44 -6.98; Ni -6.08 -0.86 -5.83; Ni 6.08 -0.86 -5.83; Al 6.08 -0.08 5.98; Al -6.08 -0.08 5.98; Al 0.00 4.91 -6.99; Al -2.02 -1.71 -8.15; Al 2.03 -1.71 -8.15; Ni -2.02 -0.88 8.34; Ni 2.02 -0.88 8.34; Al -2.02 1.59 8.32; Al 2.02 1.59 8.32; Al -2.02 3.25 -8.15; Al 2.02 3.25 -8.15; Al 2.03 -3.37 8.32; Al -2.03 -3.37 8.32; Ni 0.00 -0.89 -9.36; Al 0.00 1.60 -9.33; Al 0.00 -0.06 9.50; Ni 0.00 2.42 9.50; Ni 0.00 -2.54 9.49; Al 0.00 -3.36 -9.33; Ni -6.08 0.79 -8.13; Ni 6.08 0.79 -8.13; Ni 0.00 4.07 -9.36; Ni -4.05 -0.89 -9.36; Ni 4.05 -0.89 -9.36; Al -4.05 1.60 -9.33; Al 4.05 1.60 -9.33; Al -4.05 -0.06 9.50; Al 4.05 -0.06 9.50; Ni 6.07 -0.88 8.35; Ni -6.07 -0.88 8.35; Ni 4.05 2.42 9.49; Ni -4.05 2.42 9.49; Al -2.02 -0.06 -10.41; Al 2.03 -0.06 -10.41; Al 0.00 4.90 9.51; Ni -2.02 0.78 10.65; Ni 2.02 0.78 10.65; Ni -2.02 2.39 -10.46; Ni 2.03 2.39 -10.46; Ni -2.02 -2.57 -10.46; Ni 2.03 -2.57 -10.46; Al -2.02 -1.72 10.67; Al 2.02 -1.72 10.67; Al 2.03 3.24 10.67; Al -2.03 3.24 10.67; Ni 0.00 0.78 -11.72; Al 0.00 -1.70 -11.72; Ni 0.00 -0.89 11.88; Al 0.00 1.60 11.85; Al -6.07 -0.06 -10.41; Al 6.08 -0.06 -10.41; Al 0.00 3.26 -11.72; Ni -6.07 0.78 10.65; Ni 6.07 0.78 10.65; Al 0.00 -3.36 11.85; Ni -4.05 0.78 -11.72; Ni 4.05 0.78 -11.72; Ni 0.00 -4.18 -11.72; Al -4.05 -1.70 -11.72; Al 4.05 -1.70 -11.72; Ni 0.00 4.07 11.88; Ni -4.05 -0.89 11.88; Ni 4.05 -0.89 11.88; Al 4.05 1.60 11.85; Al -4.05 1.60 11.85; Al -2.02 -0.06 12.93; Al 2.03 -0.06 12.93; Ni -2.02 2.39 -12.98; Ni 2.03 2.39 -12.98; Ni -2.02 -2.57 -12.98; Ni 2.03 -2.57 -12.98; Al -6.07 -0.06 12.93; Al 6.08 -0.06 12.93"}, "run_times": ["relaxations with the learned potential PET-MAD, which propose the guest's sites, 3 runs (128 to 176 atoms): 35 to 153 s each on 16 vCPUs (AMD EPYC, Intel Xeon).", "r²SCAN relaxation, 9 runs (128 to 176 atoms): 86 to 403 s each on 8 vCPUs (AMD EPYC).", "r²SCAN single point, with a search for lower electronic states, in the DFT code, 9 runs (128 to 176 atoms): 30 to 72 s each on one H200.", "PBEsol stresses of the perfect crystal, for its lattice, in the DFT code (2 atoms): 5 s on 16 vCPUs (AMD EPYC).", "PBEsol single point, with a search for lower electronic states, in the DFT code, 3 runs (128 to 176 atoms): 25 to 40 s each on one H200.", "PBEsol single point, with a search for lower electronic states, in the DFT code, 3 runs (128 to 176 atoms): 56 to 456 s each on 16 vCPUs (AMD EPYC).", "RPBE stresses of the perfect crystal, for its lattice, in the DFT code (2 atoms): 7 s on 16 vCPUs (AMD EPYC).", "RPBE single point, with a search for lower electronic states, in the DFT code, 2 runs (128 to 176 atoms): 21 to 26 s each on one H200.", "RPBE single point, with a search for lower electronic states, in the DFT code, 3 runs (128 to 176 atoms): 88 to 394 s each on 16 vCPUs (AMD EPYC).", "RPBE single point, with a search for lower electronic states, in the DFT code (176 atoms): 25 s on one H100.", "r²SCAN relaxation (176 atoms): 14 s on one H100.", "r²SCAN relaxation, 3 runs (176 atoms): 13 to 20 s each on one H200."]}